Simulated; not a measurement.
{"formula": "Mn5Si3", "space_group": "I4mm", "property": "a calculation that gave no result", "of": {"calculation": "magnetocrystalline anisotropy", "settings": {"functional": "r2SCAN", "self-consistent": false}}, "method": {"name": "magnetocrystalline anisotropy, for the crystal as relaxed in r²SCAN", "program": "dft"}, "notes": ["The remaining notes are on the crystal's structure and ground state.", "r²SCAN can give a metal moments that are too large, or that the real one lacks, and can choose the wrong order."], "caution": "The crystal's structure or ground state is in some doubt; see the notes after the results.", "structure": {"cell": {"a": 5.178, "c": 7.163}, "sites": [["Mn", "2a", 0, 0, 0], ["Mn", "8c", 0.2466, 0.2466, 0.2654], ["Si", "2a", 0, 0, 0.5201], ["Si", "4b", 0, 0.5, 0.0201]], "relaxed_in": "r²SCAN", "starting_structure": "a calculated one from the Alexandria database"}, "ground_state": {"method": "r²SCAN", "program": "dft", "energy_above_hull_meV_per_atom": 139, "magnetic_order": "antiferromagnetic", "kind_of_order_is_decided_in_this_method": false}, "notes_on_the_results": {"notes": ["The anisotropy is not settled, since the spins' response to spin–orbit coupling comes out unstable. An unstable response may be the method's fault, or the calculated collinear order may be no minimum.", "The remaining notes are on the crystal's structure and ground state.", "The crystal's relaxation began in space group Im-3m with 8 atoms in the primitive cell, and didn't keep that symmetry.", "The crystal lies 139 meV per atom above another structure of this formula, a measured one (COD 9016260) in space group P6_3/mcm.", "The magnetic order is undecided, since the lowest states are too close to rank with confidence."]}, "run_times": {"this_calculation": ["r²SCAN single point with force-theorem magnetic anisotropy, stopped by an error, 3 runs (16 atoms, 216 k-points, spin-polarised): 46 to 69 s each on 16 vCPUs (AMD EPYC), summing to 2.8 min."]}}